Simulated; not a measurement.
{"formula": "Fr2KMnF6", "space_group": "I4/mmm", "property": "refractive index and optical absorption", "method": {"name": "r²SCAN+U by independent particles, moved to HSE06's gap, without excitons, local fields, phonons or spin–orbit coupling", "program": "dft", "known_error": "We have no test on magnets, and in our tests on 54 other crystals with direct gaps over 1.2 eV, it missed the refractive index measured below the gap by 3% on average."}, "notes": ["The onsets share the error of HSE06's gap. In our tests on 44 magnetic insulators of 3d metals, HSE06 missed the measured gap, mostly an edge of absorption, by 0.7 eV on average, and was usually too wide.", "Coordinates of k are in the reciprocal axes of the conventional cell.", "The remaining notes are on the crystal's structure and ground state.", "Nearly all the compounds of Fr from which the hull is built are copies of like elements' compounds, so a missing competing phase is likelier than usual.", "In our tests on five chlorides and bromides, the gap in r²SCAN with a U was up to 1.5 eV too narrow. We have tested no fluoride, whose gap may be several eV too narrow.", "r²SCAN+U can choose the wrong magnetic order, or give one to a crystal that really has none."], "caution": "Some of these results are doubtful; see the notes after them.", "values": {"refractive_index_at_long_wavelengths": 1.55, "electronic_permittivity": 2.4, "refractive_index_at_589_nm": 1.56, "refractive_index_at_589_nm_by_polarisation": {"across c": 1.57, "along c": 1.53}, "birefringence_at_long_wavelengths": 0.039, "birefringence_at_589_nm": 0.043, "abbe_number": 72, "onset_of_direct_absorption_at_1_per_μm_eV": 5.78, "onset_above_band_gap_eV": 2.19, "onset_of_direct_absorption_at_10_per_μm_eV": 6.88, "direct_absorption_at_589_nm_per_μm": 0, "efficiency_of_an_ideal_solar_cell_0.5_μm_thick_by_direct_absorption_percent": 0.2}, "structure": {"cell": {"a": 6.37, "c": 9.421}, "sites": [["Fr", "4d", 0, 0.5, 0.25], ["K", "2a", 0, 0, 0], ["Mn", "2b", 0, 0, 0.5], ["F", "4e", 0, 0, 0.2754], ["F", "8h", 0.2915, 0.2915, 0]], "relaxed_in": "r²SCAN+U (U = 1.7 eV on Mn)", "starting_structure": "a guess, made by putting other elements into another crystal's structure, with its cell estimated from like compounds, by learned potentials and a fit to DFT's volumes"}, "ground_state": {"method": "r²SCAN+U", "program": "dft", "energy_above_hull_meV_per_atom": 0, "magnetic_order": "ferromagnetic", "kind_of_order_is_decided_in_this_method": false}, "notes_on_the_results": {"notes": ["Every transition is moved up by 1.83 eV, which makes the least direct gap 3.61 eV, as in HSE06. The band gap in HSE06 is 3.58 eV, and without phonons nothing is absorbed between the two.", "The transition across r²SCAN+U's least direct gap, at the zone-boundary point k = (0.5, 0.5, 0.5), is forbidden or nearly so: its Kane energy 2|p|²/m is under 0.01 eV. No transition at that point up to 3.0 eV higher has a mean Kane energy of 1 eV.", "Direct absorption that is under 1 per μm, but can still matter in a thick piece, begins at the least direct gap of 3.61 eV.", "Some polarisation reaches 1 per μm at 5.75 eV, but from 7.14 to 7.49 eV none does, and only at 7.84 eV do they all. By axis, it is first reached at 5.75 eV across c and 7.84 eV along c. In between, the strongest absorption falls back to 0.02 per μm, at 6.48 eV.", "Up to 11 eV, the mean ε₂, smoothed by 0.1 eV, has peaks of 0.52 at 6.9 eV, 2.2 at 8.0 eV, 1.4 at 9.4 eV and 2.0 at 10.7 eV.", "The shift exceeds the gap that it corrects, so the strength of the absorption near the edge is uncertain. Where that absorption is strong, the index is uncertain too, even at long wavelengths. In a magnet one shift for all transitions is crude, and those within an ion's own shell, which colour many such crystals, are missing.", "A weaker band lies below the main absorption, and the onset at 1 per μm may be either's.", "The remaining notes are on the crystal's structure and ground state.", "The magnetic order is undecided, since the lowest states are too close to rank with confidence."]}, "run_times": {"this_property": ["HSE06 single point with band energies (10 atoms, 75 k-points, bands at 5 k-points, spin-polarised): 37 s on 32 vCPUs (Intel Xeon).", "r²SCAN+U single point with independent-particle optics, 2 runs (10 atoms, 200 k-points, spin-polarised): 30 s (1 k-point for the optics, 22 empty bands) and 4.5 min (43 empty bands, k·p interpolation between the k-points) on 4 vCPUs (AMD EPYC).", "Together these used 40 vCPU-minutes."]}}